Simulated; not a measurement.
{"formula": "CuMnGaTe4", "space_group": "P4_122", "property": "orbital make-up of the electronic states", "method": {"name": "r²SCAN+rVV10, with Löwdin's projections of the states", "program": "our DFT code", "known_error": "In our tests on 61 crystals, our DFT code and VASP agreed within 0.05 eV on a centre and 1 point on a share nine times in ten, but another choice of orbitals often changes a share by 10 to 60% of itself, and typically moves a centre by 0.1 eV, or by 0.3 for an early metal's d and 0.7 for a metal's p."}, "notes": ["Our DFT code projects the states on free atoms' orbitals, made orthogonal by Löwdin's method, and our own script averages over energy, so counts and shares are approximate.", "A shell's centre is the mean energy of the middle 80% of its filled states, over all its element's atoms, and its marks are the means around their 10% and 90% points. Its count includes its share of the bonds, so a formally empty shell has one too.", "Energies are from the Fermi level, and states are counted down to −12 eV, or −17 for Ga 4s, Ga 4p, Te 5s and Te 5p. A shell may have gaps between its marks, so its centre is a mean and needn't be a level. Weight in a distant band can pull a mark far out, and the centre too.", "Densities of states are of both spins, and are converged to about 5%, except beside narrow peaks and in dips. Those at the Fermi level are averaged over about 0.1 eV, so beside a steep edge they take in its tail.", "The rest of the states lies in shells that aren't named, such as most elements' outer s, or in no orbital, as between the atoms. Most metals' empty p shells aren't projected on, so their neighbours' counts and shares take in part of that weight.", "These states are calculated without spin–orbit coupling, which would split Te 5p.", "The remaining notes are on the crystal's structure and ground state.", "r²SCAN+rVV10 can give a metal moments that are too large, or that the real one lacks, and can choose the wrong order."], "values": {"filled_shells": {"Cu 3d": {"electrons_per_atom": 9.8, "centre_eV": -2.7, "lower_mark_eV": -3.7, "upper_mark_eV": -1.5}, "Mn 3d": {"electrons_per_atom": 5.5, "centre_eV": -3.47, "lower_mark_eV": -4.5, "upper_mark_eV": -1.7}, "Ga 4s": {"electrons_per_atom": 1.2, "centre_eV": -6.9, "lower_mark_eV": -12.3, "upper_mark_eV": -3.1}, "Ga 4p": {"electrons_per_atom": 2.0, "centre_eV": null, "lower_mark_eV": null, "upper_mark_eV": -1.5}, "Te 5s": {"electrons_per_atom": 1.8, "centre_eV": -11.39, "lower_mark_eV": -12.4, "upper_mark_eV": -7.6}, "Te 5p": {"electrons_per_atom": 4.4, "centre_eV": -2.91, "lower_mark_eV": -5.5, "upper_mark_eV": -0.7}}, "states_at_the_fermi_level_per_eV_per_atom": 0.24, "mean_states_per_eV_per_atom_in_ranges_from_the_fermi_level": {"−1.5 to 0 eV": 0.6, "−0.3 to 0 eV": 0.34, "0 to 0.3 eV": 0.26, "0 to 1.5 eV": 0.42}, "shares_at_the_fermi_level_percent": {"Te 5p": 71, "Mn 3d": 11, "Cu 3d": 8, "Ga 4p": 3, "Te 5s": 2, "Ga 4s": 1, "the rest": 4}, "states_at_the_fermi_level_per_eV_per_atom_of_its_element": {"Cu 3d": 0.13, "Mn 3d": 0.19, "Ga 4s": 0.01, "Ga 4p": 0.057, "Te 5s": 0.009, "Te 5p": 0.3}}, "structure": {"cell": {"a": 8.014, "c": 11.168}, "sites": [["Cu", "4c", 0.2503, 0.2503, 0.375], ["Mn", "4a", 0, 0.2435, 0], ["Ga", "4b", 0.5, 0.2536, 0], ["Te", "8d", 0.0075, 0.2454, 0.7574], ["Te", "8d", 0.2422, 0.4857, -0.0011]], "relaxed_in": "r²SCAN+rVV10", "starting_structure": "a calculated one from the Open Quantum Materials Database"}, "ground_state": {"method": "r²SCAN+rVV10", "program": "our DFT code", "energy_above_hull_meV_per_atom": 87, "magnetic_order": "ferromagnetic"}, "notes_on_the_results": {"notes": ["Part of Ga 4p lies far down, among the s bands, which pull its lower mark down to −11.8 eV, and can pull its centre too, which comes out at −5.53 eV, so neither is given as a value.", "Within 1.5 eV of the Fermi level the density of states, per eV and atom and averaged over about 0.1 eV, is highest (0.76) at the upper end of that range. Within 1.5 eV of the Fermi level it is lowest (0.24) at the Fermi level."]}, "run_times": {"this_property": ["Our DFT code, r²SCAN+rVV10 single point with density of states (28 atoms, 100 k-points, 384-point k-mesh for the density of states, spin-polarised): 15 min on 16 vCPUs (Intel Xeon)."]}}